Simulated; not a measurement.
{"formula": "MgCu3Al2", "space_group": "P4/mmm", "property": "plasma frequency and Fermi velocity", "method": {"name": "r²SCAN", "program": "The DFT code and BoltzTraP2 26.3.1", "known_error": "In our tests on 28 metals, its plasma frequencies missed the measured ones by 13% in the median and were mostly too high, most of all in the magnets Fe and FeSn, at 1.7 and 2.6 times the measured."}, "notes": ["BoltzTraP2 interpolated the bands from 576 irreducible k-points. The sums over the Fermi surface are at 300 K, without spin–orbit coupling. The plasma frequency is Drude's, unscreened. All electrons are taken to have one mean free path λ, which isn't calculated. Correlations that make electrons heavier are left out."], "values": {"plasma_frequency_eV": 6.84, "rms_fermi_velocity_1e5_m_per_s": 10.2, "resistivity_times_mean_free_path_1e-16_ohm_m2": 11.4, "lowest_plasma_frequency_eV": 6.57, "highest_plasma_frequency_eV": 6.97, "resistivity_times_mean_free_path_along_best_axis_1e-16_ohm_m2": 10.9, "resistivity_times_mean_free_path_along_worst_axis_1e-16_ohm_m2": 12.5}, "structure": {"cell": {"a": 3.001, "c": 9.07}, "sites": [["Mg", "1a", 0, 0, 0], ["Cu", "1d", 0.5, 0.5, 0.5], ["Cu", "2h", 0.5, 0.5, 0.189], ["Al", "2g", 0, 0, 0.3379]], "relaxed_in": "r²SCAN", "starting_structure": "a calculated one from the Alexandria database"}, "ground_state": {"method": "r²SCAN", "program": "dft", "energy_above_hull_meV_per_atom": 65, "magnetic_order": "none"}, "notes_on_the_results": {"notes": ["The plasma frequency is 6.97 eV in the ab plane and 6.57 along c, with a root mean square of 6.84. On their own k-mesh, these sums have 0.23 states per eV and atom at the Fermi level.", "The resistivity times λ is 10.9 × 10⁻¹⁶ Ω m² in the ab plane and 12.5 along c, with a harmonic mean of 11.4."]}, "run_times": {"this_property": ["r²SCAN single point with band energies, 4 runs (6 atoms, 486 k-points): from 11 s (bands at 98 k-points) to 22 s (bands at 234 k-points) on 4 vCPUs (AMD EPYC), summing to 68 s.", "r²SCAN single point with band energies (6 atoms, 486 k-points, bands at 576 k-points): 8 s on 16 vCPUs (AMD EPYC).", "BoltzTraP2, band interpolation and Boltzmann transport, 3 runs (6 atoms, 5 bands): from 8 s (98 irreducible k-points) to 13 s (576 irreducible k-points) on 4 vCPUs (AMD EPYC), summing to 29 s.", "Together these used 8.6 vCPU-minutes."]}}